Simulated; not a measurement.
{"material": "amorphous Si₂₉As₂₇Ge₉Se₃₅", "nominal_atomic_percent": {"As": 27.0, "Ge": 9.0, "Se": 35.0, "Si": 29.0}, "how_its_cells_were_made": "A learned potential (a NEP) cooled 6 melts of about 100 atoms (starting temperature 1200 K) at 0.7 K/ps, under 0.3 GPa, and another, PET-MAD, annealed them. VASP, in r²SCAN+rVV10 without spin, then relaxed each glass's atoms and volume at 0 K. The melts were cooled under a load, which was chosen to bring six trial glasses near their measured densities. So fast a quench leaves more disorder than a real glass has, and the composition may really crystallise or unmix.", "cells": 6, "density": {"method": "The volume that VASP's r²SCAN+rVV10 gave after the learned potential's quench.", "known_error": "It was about 4% under the measured density in 32 chalcogenide glasses and films.", "g_per_cm3": 3.83}, "thermal_conductivity": {"method": "Calculated by the harmonic theory of Allen and Feldman, in r²SCAN+rVV10 without spin, by our plane-wave PAW DFT code. That relaxed each cell's atoms again at its volume, to 0.003 eV/Å, and found its force constants by perturbation theory, at 300 eV and Γ. They were interpolated to 4×4×4 wavevectors, with the long-ranged forces of the Born charges. Those forces are left out in cells 3, 4 and 6, where the filled and empty levels at that k-point, which may be a defect's, lie within 0.5 eV, and the levels there are smeared by 0.05 eV. A mode's diffusivity sums its couplings to the others by the heat flux, and we gave that sum's delta function a Gaussian's standard deviation of 0.52 to 0.59 meV, which is four spacings of the lower half of the modes. The modes have Bose–Einstein statistics, and the structure is frozen at every temperature. Anharmonicity, the long free paths of sound waves, any electrons' heat and a film's interfaces are left out.", "known_error": "It usually reads low, and it failed its check on changes. For about 35 chalcogenide glasses and films at room temperature, it gave a median of about 0.75 of the measured value, and 0.6 to 1.15 for eight in ten. Most bulk selenides read about 0.7, as did Ge₂Sb₂Te₅, the best-measured film, while one laboratory's films and two Te-rich glasses mostly read high. It followed the changes among bulk Ge–Ga–Se glasses, but among like tellurides it did worse than assuming none. Other temperatures are unchecked, and many such glasses soften or crystallise below 600 K.", "numerical_tests": "In tests on about ten chalcogenide cells, another k-point moved the value at 300 K by up to 4%, and the recommended 500 eV by about 1% at most. Leaving out the Born charges' forces lowered it by 2 to 6%. VASP's force constants, with our own sum, gave 7% more in one cell. Twice the atoms moved GeSe₂'s by −1 ± 3%.", "at_300_k_w_per_m_k": 0.184, "its_standard_error_over_the_cells": 0.003, "by_cell_at_300_k_w_per_m_k": {"1": 0.182, "2": 0.197, "3": 0.186, "4": 0.182, "5": 0.176, "6": 0.18}, "thermal_diffusivity_at_300_k_mm2_per_s": 0.134, "by_temperature_w_per_m_k": {"100 K": 0.157, "150 K": 0.171, "200 K": 0.178, "250 K": 0.181, "300 K": 0.184, "400 K": 0.186, "500 K": 0.188, "600 K": 0.188}}, "minimum_thermal_conductivity": {"method": "Cahill and Pohl's formula, for comparison, with the speeds of sound from Voigt's averages of VASP's r²SCAN+rVV10 elastic constants. For those a learned potential proposed how the ions follow a strain.", "known_error": "It reads high. For about 35 chalcogenides, the value at 300 K was a median 1.3 times the measured one, and 1.1 to 2.1 for eight in ten. Such cells' Young's moduli average about 14% under the measured ones, so the speeds are probably a little low.", "longitudinal_and_transverse_speeds_km_per_s": [3.01, 1.69], "at_300_k_w_per_m_k": 0.38, "at_high_temperature_w_per_m_k": 0.39}, "thermodynamics": {"method": "Our harmonic sums over the same r²SCAN+rVV10 modes of our DFT code, at constant volume.", "known_error": "They weren't checked against measurements. They leave out anharmonicity, expansion, the glass transition and the configurational entropy.", "heat_capacity_j_per_g_k": {"100 K": 0.225, "150 K": 0.285, "200 K": 0.322, "250 K": 0.345, "300 K": 0.359, "400 K": 0.375, "500 K": 0.383, "600 K": 0.388}, "vibrational_entropy_at_300_k_j_per_k_and_mole_of_atoms": 33.4, "zero_point_energy_mev_per_atom": 38.1}, "vibrations": {"method": "Our sums over the same harmonic r²SCAN+rVV10 modes and Allen–Feldman diffusivities of our DFT code, with the cells pooled. A participation ratio is 1 where all atoms share a mode's energy equally.", "known_error": "They weren't checked against measurements. In four cells of various glasses, VASP's wavenumbers agreed within about 5 cm⁻¹ (root mean square). So small a cell describes the lowest band poorly, and overstates a localised mode's participation ratio.", "columns": ["per cent of the modes", "their mean diffusivity in mm²/s", "per cent of the conductivity at 300 K", "their mean participation ratio at Γ", "per cent of the infrared intensity at Γ, by the Born charges of cells 1, 2 and 5"], "by_wavenumber_per_cm": {"0 to 50": [8.7, 0.426, 30.6, 0.34, 0.7], "50 to 100": [19.5, 0.227, 36.4, 0.39, 2.5], "100 to 150": [18.5, 0.137, 20.6, 0.4, 3.5], "150 to 200": [10.2, 0.061, 4.9, 0.21, 4.8], "200 to 250": [11.2, 0.02, 1.7, 0.12, 6.4], "250 to 300": [5.1, 0.012, 0.4, 0.08, 6.8], "300 to 350": [3.8, 0.011, 0.3, 0.05, 12.6], "350 to 400": [10.0, 0.046, 2.9, 0.11, 36.6], "400 to 450": [8.7, 0.038, 2.0, 0.1, 18.5], "450 to 500": [3.3, 0.01, 0.2, 0.05, 6.3], "500 to 550": [0.9, 0.002, 0.0, 0.03, 1.4]}}, "dielectric_response": {"method": "Perturbation theory in r²SCAN+rVV10 by our DFT code, on one shifted k-point, with the ions' part from the harmonic modes at Γ. One soft mode can dominate that part in a cell, so these are medians over cells 1, 2 and 5.", "known_error": "These weren't checked against measurements, and defect levels in a quenched cell's gap can inflate them. In 99 chalcogenide cells the electronic constant was a median 6% above that of a method in VASP, and the static one 9%. In cells 1 and 2, the program warned that the k-points may be too few for this response.", "electronic_dielectric_constant": 8.0, "static_dielectric_constant": 12.0, "mean_born_charges_e": {"As": -0.52, "Ge": 1.72, "Se": -1.45, "Si": 1.72}}, "run_times": ["r²SCAN+rVV10 relaxation, perturbation theory with a field and Allen–Feldman sums in our DFT code, 3 runs (97 to 103 atoms): 680 to 796 s each on 16 vCPUs (AMD EPYC).", "r²SCAN+rVV10 relaxation, perturbation theory and Allen–Feldman sums in our DFT code, 3 runs (97 to 103 atoms): 645 to 1,091 s each on 16 vCPUs (AMD EPYC)."]}